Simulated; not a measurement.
{"formula": "UO3", "space_group": "Pm-3m", "property": "orbital make-up of the electronic states", "method": {"name": "r²SCAN, with Löwdin's projections of the states", "program": "our DFT code", "known_error": "In our tests on 61 crystals, our DFT code and VASP agreed within 0.05 eV on a centre and 1 point on a share nine times in ten, but another choice of orbitals often changes a share by 10 to 60% of itself, and typically moves a centre by 0.1 eV, or by 0.3 for an early metal's d and 0.7 for a metal's p."}, "notes": ["Our DFT code projects the states on free atoms' orbitals, made orthogonal by Löwdin's method, and our own script averages over energy, so counts and shares are approximate.", "A shell's centre is the mean energy of the middle 80% of its filled states, over all its element's atoms, and its marks are the means around their 10% and 90% points. Its count includes its share of the bonds, so a formally empty shell has one too.", "What a shell has below the lowest energy that is counted, as in the 2s bands of N, O and F, is left out, so its count can be short.", "Energies are from the valence-band top, and states are counted down to −12 eV. A shell may have gaps between its marks, so its centre is a mean and needn't be a level. Weight in a distant band can pull a mark far out, and the centre too.", "In reality the 5f states of U are much changed by spin–orbit coupling and by correlation, which are left out, so their figures are only a rough guide.", "The shares of the highest filled and the lowest empty state are means over any states that are degenerate with them. Those within 0.3 eV can differ, since a flatter band nearby can outweigh that state.", "The rest of the states lies in shells that aren't named, such as most elements' outer s, or in no orbital, as between the atoms. Most metals' empty p shells aren't projected on, so their neighbours' counts and shares take in part of that weight.", "The d shell of U is wide enough to take in part of the neighbours' states, so its weight in the filled states can be too high.", "The remaining notes are on the crystal's structure and ground state.", "A real form can lie above another if it is made at high pressure or temperature. DFT can also misrank two forms, as r²SCAN puts rutile above anatase, and hcp Co above bcc.", "Where empty 5f levels set the gap, that in r²SCAN can be far narrower than a hybrid functional's, and we haven't tested it against measurement.", "With spin–orbit coupling a gap in r²SCAN is usually too narrow, so it needn't be nearer the real one than the gap without."], "caution": "The crystal's structure or ground state is in some doubt; see the notes after the results.", "structure": {"cell": {"a": 4.14}, "sites": [["U", "1a", 0, 0, 0], ["O", "3d", 0.5, 0, 0]], "relaxed_in": "r²SCAN", "starting_structure": "a measured one from the Crystallography Open Database"}, "values": {"filled_shells": {"U 6d": {"electrons_per_atom": 1.6, "centre_eV": -3.26, "lower_mark_eV": -4.5, "upper_mark_eV": -1.9}, "U 5f": {"electrons_per_atom": 2.4, "centre_eV": -2.15, "lower_mark_eV": -3.3, "upper_mark_eV": -0.9}, "O 2p": {"electrons_per_atom": 4.4, "centre_eV": -2.24, "lower_mark_eV": -3.9, "upper_mark_eV": -0.8}}, "shares_within_0.3_eV_of_the_valence_band_top_percent": {"O 2p": 76, "U 5f": 11, "U 6d": 2, "the rest": 11}, "shares_within_0.3_eV_of_the_conduction_band_bottom_percent": {"U 5f": 99}, "shares_of_the_highest_filled_state_percent": {"O 2p": 78, "U 5f": 10, "the rest": 11}, "shares_of_the_lowest_empty_state_percent": {"U 5f": 99, "the rest": 1}}, "ground_state": {"method": "r²SCAN", "program": "our DFT code", "energy_above_hull_meV_per_atom": 19, "magnetic_order": "none"}, "notes_on_the_results": {"notes": ["The remaining notes are on the crystal's structure and ground state.", "The crystal lies 19 meV per atom above another structure of this formula, one from our own calculations in space group I4/mmm."]}, "run_times": {"this_property": ["Our DFT code, r²SCAN single point with density of states (4 atoms, 6×6×6 k-mesh, 14×14×14 k-mesh for the density of states): 6 s on 4 vCPUs (AMD EPYC)."]}}